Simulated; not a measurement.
{"film": "Rh", "face": "Rh(111)", "precursor": "Rh(CH2CHCHCH2)Cp", "co_reactants": ["H2O"], "abbreviations": {"CpH": "cyclopentadiene, C5H6", "Cp": "cyclopentadienyl, C5H5"}, "about": "A calculated cycle of thermal atomic layer deposition (ALD), in growth on one face of the film itself, so it says nothing of nucleation on another material. Its values are calculated, and use a measurement only where they say so. The precursor and the process may never have been tried, and volatility wasn't calculated. * marks an adsorbed species, (g) a gas and (s) a solid. Formulas show which atoms are joined, and no multiple bonds.", "caveat": "In rev-vdW-DF2's tests of this slab with Cl, CO and an adatom, a finer k-mesh than the energies' moved an energy of adsorption by up to 0.01 eV (0.6%), a wider cell (where the site was the same) by 0.04 eV (2.1%), and more held layers by 0.06 eV (3.0%), where the percentages are of those energies' mean size. The clean slab has no moment in rev-vdW-DF2, but r²SCAN+rVV10 has a magnetic state that is 3 meV an atom lower, which isn't used.", "series": ["Thermal ALD on Rh(111) with H2O, in which the metal's precursor changes", "Thermal ALD on Rh(111) from Rh(CH2CHCHCH2)Cp, in which the co-reactant changes", "Thermal ALD from Rh(CH2CHCHCH2)Cp and H2O, in which the film or its face changes"], "conditions": "Rh(CH2CHCHCH2)Cp at 10 Pa for 2 s, then H2O at 100 Pa for 10 s, each followed by 5 s in vacuum.", "method": {"slab": "The slab was cut from the crystal at rev-vdW-DF2's lattice (a = 3.811 Å), and is 6.6 Å thick, with its lowest 50% of atoms held.", "dft": "Plane-wave PAW DFT in our DFT code. Each adsorbed fragment and each step was calculated alone on a slab about 11 to 14 Å wide. Learned potentials proposed poses and paths, and rev-vdW-DF2 gave the structures and the adsorbates' harmonic vibrations. r²SCAN+rVV10, optB88-vdW and RPBE are single points on those. optB88-vdW is close kin to rev-vdW-DF2, so their agreement shows little. RPBE has no dispersion, and can leave a molecule unbound on those structures, which acts as a false barrier to its landing, so its kinetics means little for bulky precursors.", "network": "The steps were listed by rule: the loss of each ligand, the scissions of small fragments, chosen transfers of H and of ligands, and the ways to volatile products. A step outside that list may be faster. A metal complex or silane that any of our cycles doses is taken only in the pose in which it lands, even where a step makes it on the face. Some have a form that is lower by 0.2 to about 2 eV, so such a step can be far too slow. A larger ligand breaks down only by the one or two routes that a rough search with the learned potential PET-MAD found easiest, and takes H in one order. That choice matters: for one Ru precursor, adding other cycles' carbon fragments cut the growth 7 to 600 times, and the precursor's own deposition thousands of times.", "rates": "Harmonic transition-state theory, on the adsorbates' own modes less a saddle's lowest, with those under 50 cm⁻¹ raised to that, and ideal gases with their full entropy. There's no tunnelling, and equivalent paths count once. Diffusion and a molecule's landing in its adsorbed state are assumed to have no barrier. An atom joins or leaves a solid, with no barrier, as a bare adatom. On a flat face a lone one usually lies well above the solid, so the last ligand may leave more easily at a real step or island. A metal atom can also do so with one of the face's O, as at a kink, and in a further run with one halogen. Either can give etching, which may or may not be real. Where DFT's layers of a compound film's own elements, or of Al or Zn, gather into islands, atoms also pass straight between those and the solids, which can speed etching as well as growth, though a step's values are a lone adatom's. Other atoms first have to leave theirs.", "simulation": "Our own mean-field rate equations, with 15 sites a nm² and nothing fitted to measurements, ran from the clean face for up to 100 cycles. Residues can go on building up for thousands, so even a growth that isn't marked as still changing may later fall, or stop. By-products never return, one with a metal, Si or B but no C or H leaves no faster than its vapour pressure in that functional allows (where it isn't also a reactant, and the calculated solids and 100 Pa of O2 can make it up; RPBE's is often many powers of ten above the others', and can give false etching), and the face keeps its structure. In a cycle, residues stay on top and block the face, and a solid that their chemical potentials favour is only noted. The precursor was also run by itself, on the steps that all its cycles on this face share, and once more with its metal's carbides, nitrides, oxides and phosphides free to grow and one atomic layer of the film within reach. Any carbon of its own can also become graphite, with no barrier, in a third such run, and in no other. In those three its own O, and its N except on a nitride, are crowded as its other fragments are. No other solid has a surface of its own, so the model can miss the growth of an oxide that ends a real window. The cycles ended sooner only where they repeated exactly, or were very slow to integrate. Any others are marked as still changing if their deposit varied by over 5% plus 0.005 atoms a nm² in the last 30, unless they swing. A swing's mean can depend on the time steps. Bare foreign adatoms that are under 1e-20 a site name no solid, unless the face also holds islands of them, or bare carbon chains.", "crowding": "A fragment's binding weakens as in DFT's layers of it, or of one with the same two or more atoms other than H, and steeply beyond the densest, which a small cell can make too sharp for a large ligand. Any other, and NH3, is raised by the layer's spreading pressure times its van der Waals footprint, and if it's volatile by at most its binding. Any attraction in DFT's layers is left out, unless single atoms gather into islands. A gas with a calculated vapour pressure counts as volatile above 1e-4 Pa, a sharp switch that can itself start or stop the growth. Only this cycle's own layers lend their curves, so another cycle on this face may crowd the same fragment differently. A molecule that may lie on top of the layer takes almost no room, so one that evaporates slowly can pile up past a layer. A metal complex's saddle is raised as its reactants are, and any other by the mean of its two sides. There are no hydrogen bonds between unlike species, so NH3 and H2O are hindered too much. In 5678 of our rev-vdW-DF2 calculations of a fragment or a saddle in a layer of another, made after this rule was chosen, the mean rise was 0.52 eV, and 0.80 eV by this rule, whose mean error was 0.50 eV (77% of the rises' mean size). 40% of those layers were of O, CO, Cl or F, and 75% on pure metals. A full layer can jam, since a step's products need their whole size in it, which can give a false lack of growth. Growth can be very sensitive to those sizes: making one residue 7% smaller cut one cycle's a hundredfold, and giving fragments that differ only in H their own sizes, in place of one, moved some onsets by over 200 K, in several functionals alike. The model also assumes that H crowds only H, that bare metal atoms crowd only each other, that a co-reactant's own O, N, halogen, Si, B, Al or Zn species crowd only each other (but for O beside a halide or oxide precursor), and that all the rest crowd each other. In DFT's layers those groups do crowd each other. The assumption stands in for a real layer's defects and for reactions on top of it, so the groups' amounts can add up to more than a real face holds. One further run has a single group. Where a layer was calculated in two cells, and its lone fragment binds more strongly in the wider one than in the narrower, that gain counts as part of the crowding here, also for the fragments that take its curve, and so isn't in the printed steps."}, "checks_against_measurements": ["This model missed our pass mark against published processes (70% of each outcome right, and temperatures within 50 K, better than guessing their median and 75% in order). So did an earlier version, whose cases guided its changes. It ran at its own doses, on flat faces, and is fitted to no case, but wasn't built blind to any. Growth counted, self-limited or not, at any temperature that the paper tried, unless one foreign solid stayed favoured. The figures are rev-vdW-DF2's. Its new cases are too few for a pass. Of 6 processes that grew the metal, it grew it in 3, but all of those are just old cases with one more dose. In 6 that grew an oxide or a nitride, it grew no metal, but nothing else either. For 7 precursors, its temperatures of decomposition were a mean 219 K from the published ones (42% of the absolute temperature; +162 K with its sign), or 120 K (23%; +40 K) if their carbon can become graphite, against 85 K for guessing their median. Many of the published ones are only upper bounds, and one is disputed. On the old cases, which are no test of the changes, it grew the metal in 19 of the 24 that did (RPBE in 4, and rev-vdW-DF2 in 2 if every adsorbate crowds every other), and wrongly in 3 of the 11 that didn't. It was off by 78 K (16%; +58 K) in 18 lowest reported temperatures of growth, against 47 K for guessing, and by 267 K (50%; +255 K) in 8 of decomposition, or 126 K (24%; +37 K) with graphite, against 86 K. Temperatures outside 50 to 650 °C count as those ends, and without graphite 9 of the 15 precursors didn't decompose below 650 °C. Most of the processes that grew the metal burn the ligands of Ru, Rh or Ir, and none confirms the model's growth from a chloride, or of a silicide or an aluminide.", "Against the tabulated enthalpies of 26 whole reactions of 12 precursors (halides, carbonyls and RuO₄), for each molecule of precursor, the mean absolute error was 1.57 eV (47% of the mean size) in rev-vdW-DF2, 1.59 (47%) in r²SCAN+rVV10, 1.94 (57%) in optB88-vdW and 1.76 (52%) in RPBE. Every one was too far uphill in every method, so the methods' spread doesn't show this error. VASP repeated three of them in all but RPBE, and was a further 0.05 to 0.36 eV uphill (2% to 13% of the error). In rev-vdW-DF2, 93 differences between them of over 0.3 eV (5.1 on average) were 15% off, and 95% had the right sign. So rev-vdW-DF2 missed our pass mark (0.5 eV and 15%). For 3 that burn two precursors' ligands, the mean absolute error was 5.53 eV (8.9% of the mean size) in rev-vdW-DF2, 4.46 (7.1%) in r²SCAN+rVV10, 5.67 (9.1%) in optB88-vdW and 4.88 (7.8%) in RPBE. So rev-vdW-DF2 missed our pass mark (the same).", "Against 15 barriers of small molecules on Ru, Rh, Ir and NiAl, derived from measurements (three are those of functionals that match molecular beams, one of them RPBE), the mean absolute error was 0.41 eV (46% of the mean size) in rev-vdW-DF2, 0.50 (55%) in r²SCAN+rVV10, 0.35 (39%) in optB88-vdW and 0.16 (18%) in RPBE. On average rev-vdW-DF2 put the 7 from the gas 0.56 eV (77%) too low, the 5 splittings on the surface 0.29 eV (31%) too low and the 3 recombinations 0.28 eV (22%) too high. In rev-vdW-DF2, 29 differences between them of over 0.2 eV (0.87 on average) were 58% off, and 86% had the right sign. So rev-vdW-DF2 missed our pass mark (0.2 eV and 25%, with differences under 50% off and 85% right in sign). RPBE met it. Trends between faces are barely tested. No measured case had a halogen, a precursor or a large ligand, or was on Mo or a silicide.", "Against 9 binding energies of H, O and small molecules on Ru, Rh and Ir, derived from measurements, the mean absolute error was 0.33 eV (29% of the mean size) in rev-vdW-DF2, 0.49 (43%) in r²SCAN+rVV10, 0.33 (29%) in optB88-vdW and 0.29 (25%) in RPBE. In rev-vdW-DF2, all of them were too strong. RPBE's error is mostly that of NH₃ and two alkanes, which it binds too weakly or not at all. In rev-vdW-DF2, 7 differences between them of over 0.2 eV (0.61 on average) were 25% off, and 100% had the right sign. So rev-vdW-DF2 missed our pass mark (0.2 eV and 25%, with differences under 50% off and 85% right in sign). Trends between faces are barely tested. No measured case had a halogen, a precursor or a large ligand, or was on Mo or a compound."], "this_network": {"fragments": 75, "steps": {"with a saddle": 109, "with an estimated top": 1}, "layers": 13}, "how_steps_are_given": "Each functional's list is the reaction energy and the barrier (electronic, in eV), and log10 of the rate constant per second at 200, 300 and 400 °C. All are for the bare face, and count from reactants that lie apart, so crowding changes them. A rate is the constant times each reactant's coverage, and a landing's is for one site at its dose's pressure. The bonds and the prefactor are rev-vdW-DF2's, and the prefactor goes with the electronic barrier at 300 °C. The lists of fastest steps rank only scissions, chosen transfers and desorption, and not additions or most other reverse steps, which may be faster.", "cycle": {"simulation": "rev-vdW-DF2's at 400 °C", "outcome": "self-limited growth", "its last cycle's balance for each Rh atom, to two figures, without traces but with side reactions, which an endless supply of gas can make huge": "Rh(CH2CHCHCH2)Cp(g) + 16 H2O(g) → Rh(s) + 7.3 CO2(g) + 1.5 CO(g) + 22 H2(g)", "route": "One closed route along that cycle's net flows, for one unit of Rh. Others run beside it, so its net reaction needn't be the balance.", "net": {"reaction": "Rh(CH2CHCHCH2)Cp(g) + 18 H2O(g) → Rh(s) + 9 CO2(g) + 47/2 H2(g)", "electronic energy, and free energy at 200, 300 and 400 °C with each gas at 1 bar, in eV": {"rev-vdW-DF2": [6.95, -3.85, -5.25, -6.72], "r²SCAN+rVV10": [8.8, -2.0, -3.4, -4.87], "optB88-vdW": [5.95, -4.85, -6.26, -7.72], "RPBE": [6.39, -4.41, -5.81, -7.28]}, "agreement": "The functionals agree on the sign at 300 °C, where they differ by up to 2.86 eV, or 55% of its mean size.", "by_other_methods": {"about": "Enthalpy at 298 K, partly from measurement. The gases and the solid's free atoms are in each method, in Gaussians, with rev-vdW-DF2's vibrations. The atoms condense by their elements' measured enthalpies of sublimation (CRC Handbook, 2000), and a compound forms from its elements in rev-vdW-DF2. It has no spin–orbit coupling, whose lowering of a heavy atom would put deposition further downhill. No rate or simulation uses it. Against the tabulated enthalpies of 12 reductions of gaseous halides and oxides by H₂, the mean absolute error was 0.46 eV (20% of the mean size) in ωB97M-V, 0.55 (23%) in ωB97M(2) and 0.35 (15%) in CCSD(T). So ωB97M-V missed our pass mark (0.5 eV and 15%). On the 26 reactions by which the slabs' methods were checked, the mean absolute error was 0.72 eV (21% of the mean size) in ωB97M-V, 0.85 (25%) in ωB97M(2) and 0.32 (9.4%) in CCSD(T). On the 3 that burn ligands, the mean absolute error was 1.68 eV (2.7% of the mean size) in ωB97M-V, 1.68 (2.7%) in ωB97M(2) and 0.32 (2.1%) in CCSD(T) (on the 1 that gave a value). No scored case had Rh or Ir.", "enthalpy_at_25_°C_eV": {"CCSD(T)": 6.37, "ωB97M-V": 5.92, "ωB97M(2)": 5.9}}}, "doses": [{"dose": "Rh(CH2CHCHCH2)Cp", "sum": "Rh(CH2CHCHCH2)Cp(g) → Rh(s) + CCHCHCHC* + CCHCHC* + 3 H2(g)", "steps": [{"step": "Rh(CH2CHCHCH2)Cp(g) → Rh(CH2CHCHCH2)(Cp)*", "rev-vdW-DF2": [-2.83, 0.0, 3.7, 3.7, 3.7], "r²SCAN+rVV10": [-3.29, 0.0, 3.7, 3.7, 3.7], "optB88-vdW": [-2.8, 0.0, 3.7, 3.7, 3.7], "RPBE": [-0.57, 0.0, 3.7, 3.7, 3.5]}, {"step": "Rh(CH2CHCHCH2)(Cp)* → Rh(CH2CHCHCH2)* + (Cp)*", "rev-vdW-DF2": [-0.59, 0.0, 12.3, 12.3, 12.3], "r²SCAN+rVV10": [-0.69, 0.0, 12.3, 12.3, 12.3], "optB88-vdW": [-0.6, 0.0, 12.5, 12.5, 12.4], "RPBE": [-0.5, 0.0, 12.6, 12.6, 12.5], "bonds_at_the_saddle": "Rh–C 2.68 Å", "log10_prefactor": 12.3}, {"step": "(Cp)* → CHCHCHCHCH*", "rev-vdW-DF2": [0.36, 1.14, 1.6, 3.6, 5.0], "r²SCAN+rVV10": [0.31, 1.17, 1.3, 3.3, 4.8], "optB88-vdW": [0.44, 1.2, 0.9, 3.0, 4.5], "RPBE": [0.47, 1.23, 0.6, 2.8, 4.3], "bonds_at_the_saddle": "C–C 1.99 Å", "log10_prefactor": 13.6}, {"step": "Rh(CH2CHCHCH2)* → Rh(CH2CHCHCH)* + H*", "rev-vdW-DF2": [-0.21, 0.44, 9.5, 10.0, 10.4], "r²SCAN+rVV10": [-0.3, 0.39, 10.0, 10.5, 10.8], "optB88-vdW": [-0.1, 0.59, 7.9, 8.7, 9.3], "RPBE": [0.11, 0.63, 7.4, 8.3, 8.9], "bonds_at_the_saddle": "C–H 1.60 Å", "log10_prefactor": 13.9}, {"step": "Rh(CH2CHCHCH)* → Rh* + CH2CHCHCH*", "rev-vdW-DF2": [0.23, 0.53, 7.6, 8.6, 9.2], "r²SCAN+rVV10": [0.28, 0.53, 7.5, 8.5, 9.2], "optB88-vdW": [0.24, 0.55, 7.3, 8.3, 9.0], "RPBE": [0.22, 0.6, 6.8, 7.9, 8.6], "bonds_at_the_saddle": "Rh–C 2.73 Å", "log10_prefactor": 13.2}, {"step": "CHCHCHCHCH* → CHCHCHCHC* + H*", "rev-vdW-DF2": [-0.25, 0.33, 10.6, 11.1, 11.4], "r²SCAN+rVV10": [-0.31, 0.31, 10.8, 11.2, 11.5], "optB88-vdW": [-0.2, 0.38, 10.0, 10.6, 11.0], "RPBE": [-0.22, 0.37, 10.2, 10.7, 11.1], "bonds_at_the_saddle": "C–H 1.57 Å", "log10_prefactor": 13.9}, {"step": "CHCHCHCHC* → CCHCHCHC* + H*", "rev-vdW-DF2": [-0.23, 0.39, 10.6, 11.1, 11.6], "r²SCAN+rVV10": [-0.3, 0.35, 11.0, 11.5, 11.9], "optB88-vdW": [-0.21, 0.42, 10.2, 10.8, 11.3], "RPBE": [-0.27, 0.37, 10.8, 11.3, 11.7], "bonds_at_the_saddle": "C–H 1.50 Å", "log10_prefactor": 14.5}, {"step": "CH2CHCHCH* → CH2CHCHC* + H*", "rev-vdW-DF2": [-0.17, 0.39, 10.1, 10.7, 11.1], "r²SCAN+rVV10": [-0.27, 0.33, 10.7, 11.2, 11.5], "optB88-vdW": [-0.09, 0.47, 9.2, 9.9, 10.4], "RPBE": [-0.13, 0.43, 9.6, 10.2, 10.7], "bonds_at_the_saddle": "C–H 1.56 Å", "log10_prefactor": 14.1}, {"step": "CH2CHCHC* → CHCHCHC* + H*", "rev-vdW-DF2": [-0.03, 0.61, 7.8, 8.7, 9.3], "r²SCAN+rVV10": [-0.11, 0.59, 8.1, 8.9, 9.5], "optB88-vdW": [0.13, 0.73, 6.5, 7.6, 8.4], "RPBE": [0.15, 0.76, 6.3, 7.4, 8.2], "bonds_at_the_saddle": "C–H 1.62 Å", "log10_prefactor": 14.1}, {"step": "CHCHCHC* → CCHCHC* + H*", "rev-vdW-DF2": [-0.25, 0.33, 10.8, 11.2, 11.5], "r²SCAN+rVV10": [-0.31, 0.3, 11.0, 11.4, 11.7], "optB88-vdW": [-0.21, 0.38, 10.2, 10.7, 11.1], "RPBE": [-0.23, 0.36, 10.4, 10.9, 11.3], "bonds_at_the_saddle": "C–H 1.57 Å", "log10_prefactor": 14.1}, {"step": "2 H* → H2*, with no saddle by assumption", "times": "3", "note": "Many starts of H2* fell apart as they relaxed on the learned potential PET-MAD, so the simulation lets it split and rejoin with no saddle, beside any path that has one. DFT didn't test that.", "reaction_energy_eV": {"rev-vdW-DF2": 0.57, "r²SCAN+rVV10": 0.62, "optB88-vdW": 0.53, "RPBE": 0.53}}, {"step": "H2* → H2(g)", "times": "3", "rev-vdW-DF2": [0.47, 0.47, 9.4, 10.2, 10.7], "r²SCAN+rVV10": [0.65, 0.65, 7.4, 8.6, 9.3], "optB88-vdW": [0.39, 0.39, 10.3, 10.9, 11.3], "RPBE": [0.22, 0.22, 12.0, 12.3, 12.6], "log10_prefactor": 14.3}, {"step": "Rh* → Rh(s)", "reaction_energy_eV": {"rev-vdW-DF2": -1.55, "r²SCAN+rVV10": -1.62, "optB88-vdW": -1.47, "RPBE": -1.36}}]}, {"dose": "H2O", "sum": "CCHCHCHC* + CCHCHC* + 18 H2O(g) → 9 CO2(g) + 41/2 H2(g)", "steps": [{"step": "CCHCHCHC* → CHCHCHC* + C*", "rev-vdW-DF2": [0.58, 1.68, -4.7, -1.6, 0.5], "r²SCAN+rVV10": [0.44, 1.68, -4.7, -1.7, 0.5], "optB88-vdW": [0.71, 1.69, -4.8, -1.8, 0.4], "RPBE": [0.76, 1.72, -5.2, -2.0, 0.2], "bonds_at_the_saddle": "C–C 2.31 Å", "log10_prefactor": 13.1}, {"step": "CHCHCHC* → CCHCHC* + H*", "values": "as above"}, {"step": "CCHCHC* → CHCHC* + C*", "times": "2", "rev-vdW-DF2": [0.54, 1.53, -2.7, 0.0, 2.0], "r²SCAN+rVV10": [0.39, 1.54, -2.8, 0.0, 1.9], "optB88-vdW": [0.56, 1.56, -3.1, -0.3, 1.7], "RPBE": [0.59, 1.58, -3.3, -0.4, 1.6], "bonds_at_the_saddle": "C–C 2.08 Å", "log10_prefactor": 13.5}, {"step": "CHCHC* → CHC* + CH*", "times": "2", "rev-vdW-DF2": [-0.07, 1.14, 2.0, 4.1, 5.5], "r²SCAN+rVV10": [-0.16, 1.19, 1.5, 3.6, 5.1], "optB88-vdW": [0.0, 1.17, 1.7, 3.8, 5.2], "RPBE": [-0.01, 1.18, 1.6, 3.7, 5.2], "bonds_at_the_saddle": "C–C 2.00 Å", "log10_prefactor": 14.1}, {"step": "H2O(g) → H2O*", "times": "18", "rev-vdW-DF2": [-0.5, 0.0, 5.3, 5.2, 5.2], "r²SCAN+rVV10": [-0.64, 0.0, 5.3, 5.2, 5.2], "optB88-vdW": [-0.51, 0.0, 5.3, 5.2, 5.2], "RPBE": [-0.08, 0.0, 3.7, 3.8, 3.9]}, {"step": "CHC* → CH* + C*", "times": "2", "rev-vdW-DF2": [-0.45, 0.87, 3.6, 5.2, 6.3], "r²SCAN+rVV10": [-0.57, 0.85, 3.9, 5.4, 6.5], "optB88-vdW": [-0.45, 0.86, 3.7, 5.2, 6.3], "RPBE": [-0.42, 0.87, 3.6, 5.1, 6.3], "bonds_at_the_saddle": "C–C 2.29 Å", "log10_prefactor": 12.8}, {"step": "CH* → C* + H*", "times": "4", "rev-vdW-DF2": [0.28, 1.03, 3.5, 5.2, 6.4], "r²SCAN+rVV10": [0.17, 0.98, 3.9, 5.6, 6.8], "optB88-vdW": [0.35, 1.09, 2.8, 4.6, 5.9], "RPBE": [0.37, 1.1, 2.7, 4.5, 5.9], "bonds_at_the_saddle": "C–H 1.61 Å", "log10_prefactor": 14.2}, {"step": "2 H* → H2*, with no saddle by assumption", "times": "41/2", "values": "as above"}, {"step": "H2* → H2(g)", "times": "41/2", "values": "as above"}, {"step": "CO2* → CO2(g)", "times": "9", "rev-vdW-DF2": [0.17, 0.17, 12.3, 12.4, 12.5], "r²SCAN+rVV10": [0.27, 0.27, 11.3, 11.6, 11.8], "optB88-vdW": [0.23, 0.23, 11.7, 11.9, 12.1], "RPBE": [-0.11, 0.0, 13.0, 13.1, 13.1], "log10_prefactor": 14.0}, {"step": "H2O* + O* → 2 OH*", "times": "18", "rev-vdW-DF2": [0.26, 0.37, 8.8, 9.2, 9.6], "r²SCAN+rVV10": [0.11, 0.37, 8.7, 9.2, 9.5], "optB88-vdW": [0.26, 0.38, 8.7, 9.2, 9.5], "RPBE": [0.53, 0.53, 6.8, 7.7, 8.5], "bonds_at_the_saddle": "O–H 1.32 Å, H–O 1.14 Å", "log10_prefactor": 12.5}, {"step": "OH* → H* + O*", "times": "36", "rev-vdW-DF2": [-0.29, 1.0, 4.3, 5.8, 6.9], "r²SCAN+rVV10": [-0.29, 1.11, 3.1, 4.8, 6.1], "optB88-vdW": [-0.25, 1.05, 3.8, 5.4, 6.6], "RPBE": [-0.3, 0.97, 4.6, 6.1, 7.1], "bonds_at_the_saddle": "O–H 1.36 Å", "log10_prefactor": 14.6}, {"step": "C* + O* → CO*", "times": "9", "rev-vdW-DF2": [-0.96, 1.84, -6.1, -2.7, -0.3], "r²SCAN+rVV10": [-0.79, 2.03, -8.2, -4.4, -1.8], "optB88-vdW": [-1.0, 1.84, -6.1, -2.7, -0.3], "RPBE": [-1.24, 1.8, -5.7, -2.4, 0.0], "bonds_at_the_saddle": "C–O 1.86 Å", "log10_prefactor": 13.5}, {"step": "CO* + O* → CO2*", "times": "9", "rev-vdW-DF2": [0.95, 1.43, -2.1, 0.6, 2.5], "r²SCAN+rVV10": [1.12, 1.54, -3.2, -0.3, 1.7], "optB88-vdW": [0.86, 1.39, -1.6, 1.0, 2.9], "RPBE": [0.38, 1.36, -1.2, 1.3, 3.1], "bonds_at_the_saddle": "O–C 1.78 Å", "log10_prefactor": 13.2}]}]}, "competing_reactions": {"fastest_steps_of_each_reactant_and_ligand": {"Rh(CH2CHCHCH2)(Cp)*": [{"step": "Rh(CH2CHCHCH2)(Cp)* → Rh(CH2CHCHCH2)* + (Cp)*", "values": "as above"}, {"step": "Rh(CH2CHCHCH2)(Cp)* → Rh(cyclo[CCHCHCHCH])(CH2CHCHCH2)* + H*", "rev-vdW-DF2": [-0.86, 0.54, 8.0, 8.8, 9.4], "r²SCAN+rVV10": [-1.03, 0.54, 7.9, 8.8, 9.3], "optB88-vdW": [-0.76, 0.58, 7.6, 8.4, 9.1], "RPBE": [-0.59, 0.69, 6.4, 7.4, 8.2], "bonds_at_the_saddle": "C–H 1.60 Å", "log10_prefactor": 13.5}, {"step": "Rh(CH2CHCHCH2)(Cp)* → Rh(CH2CHCHCH)(Cp)* + H*", "note": "Its top is the highest of several saddles.", "rev-vdW-DF2": [-0.66, 0.63, 7.7, 8.6, 9.2], "r²SCAN+rVV10": [-0.72, 0.57, 8.3, 9.0, 9.6], "optB88-vdW": [-0.61, 0.76, 6.3, 7.4, 8.1], "RPBE": [-0.7, 0.95, 4.3, 5.7, 6.7], "bonds_at_the_saddle": "C–H 1.59 Å", "log10_prefactor": 14.1}, {"step": "Rh(CH2CHCHCH2)(Cp)* → Rh(CH2CHCHCH2)Cp(g)", "rev-vdW-DF2": [2.83, 2.83, -12.5, -7.3, -3.7], "r²SCAN+rVV10": [3.29, 3.29, -17.4, -11.3, -7.1], "optB88-vdW": [2.8, 2.8, -12.2, -7.0, -3.4], "RPBE": [0.57, 0.57, 11.6, 12.6, 13.1], "log10_prefactor": 17.6}], "H2O*": [{"step": "H2O* → H2O(g)", "rev-vdW-DF2": [0.5, 0.5, 10.1, 10.8, 11.3], "r²SCAN+rVV10": [0.64, 0.64, 8.6, 9.6, 10.2], "optB88-vdW": [0.51, 0.51, 10.0, 10.7, 11.2], "RPBE": [0.08, 0.08, 13.0, 13.1, 13.1], "log10_prefactor": 15.2}, {"step": "H2O* + O* → 2 OH*", "values": "as above"}, {"step": "H2O* → OH* + H*", "rev-vdW-DF2": [-0.03, 0.92, 4.4, 5.8, 6.7], "r²SCAN+rVV10": [-0.17, 0.97, 3.9, 5.4, 6.4], "optB88-vdW": [0.01, 0.95, 4.1, 5.5, 6.5], "RPBE": [0.24, 1.01, 3.5, 5.0, 6.1], "bonds_at_the_saddle": "O–H 1.53 Å", "log10_prefactor": 13.9}], "CH2CHCHCH2*": [{"step": "CH2CHCHCH2* → CH2CHCCH2* + H*", "rev-vdW-DF2": [-0.04, 0.43, 9.8, 10.3, 10.7], "r²SCAN+rVV10": [-0.06, 0.43, 9.8, 10.3, 10.7], "optB88-vdW": [0.06, 0.53, 8.7, 9.5, 10.0], "RPBE": [0.1, 0.58, 8.2, 9.0, 9.6], "bonds_at_the_saddle": "C–H 1.61 Å", "log10_prefactor": 14.1}, {"step": "CH2CHCHCH2* → CH2CHCHCH* + H*", "rev-vdW-DF2": [-0.11, 0.5, 8.8, 9.5, 10.0], "r²SCAN+rVV10": [-0.14, 0.5, 8.7, 9.4, 9.9], "optB88-vdW": [-0.01, 0.6, 7.7, 8.6, 9.2], "RPBE": [0.05, 0.65, 7.2, 8.1, 8.8], "bonds_at_the_saddle": "C–H 1.59 Å", "log10_prefactor": 13.8}, {"step": "CH2CHCHCH2* → CH2CHCHCH2(g)", "rev-vdW-DF2": [2.32, 2.32, -6.1, -2.0, 1.0], "r²SCAN+rVV10": [2.73, 2.73, -10.5, -5.5, -2.1], "optB88-vdW": [2.23, 2.23, -5.2, -1.1, 1.7], "RPBE": [0.99, 0.99, 8.0, 9.7, 10.9], "log10_prefactor": 18.4}], "(Cp)*": [{"step": "(Cp)* → cyclo[CCHCHCHCH]* + H*", "rev-vdW-DF2": [0.69, 1.13, 2.8, 4.7, 6.0], "r²SCAN+rVV10": [0.66, 1.16, 2.6, 4.5, 5.9], "optB88-vdW": [0.74, 1.19, 2.3, 4.2, 5.6], "RPBE": [0.74, 1.19, 2.3, 4.2, 5.6], "bonds_at_the_saddle": "C–H 1.71 Å", "log10_prefactor": 14.7}, {"step": "(Cp)* → CHCHCHCHCH*", "values": "as above"}]}, "the_precursor_alone": {"about": "One dose and purge of the precursor on the clean face at 400 °C, in rev-vdW-DF2's simulation.", "gases_given_off_less_taken_up_per_nm2": {"H2(g)": 5.2, "Rh(CH2CHCHCH2)Cp(g)": -1.8, "CpH(g)": 0.04, "CH2CHCHCH2(g)": 0.021}, "left_on_each_nm2": {"CCHCHCHC*": 1.8, "CCHCHC*": 1.7}, "one_of_its_routes": "Rh(CH2CHCHCH2)Cp(g) → Rh(s) + CCHCHCHC* + CCHCHC* + 3 H2(g)", "steps": [{"step": "Rh(CH2CHCHCH2)Cp(g) → Rh(CH2CHCHCH2)(Cp)*", "values": "as above"}, {"step": "Rh(CH2CHCHCH2)(Cp)* → Rh(CH2CHCHCH2)* + (Cp)*", "values": "as above"}, {"step": "(Cp)* → CHCHCHCHCH*", "values": "as above"}, {"step": "Rh(CH2CHCHCH2)* → Rh(CH2CHCHCH)* + H*", "values": "as above"}, {"step": "Rh(CH2CHCHCH)* → Rh* + CH2CHCHCH*", "values": "as above"}, {"step": "CHCHCHCHCH* → CHCHCHCHC* + H*", "values": "as above"}, {"step": "CHCHCHCHC* → CCHCHCHC* + H*", "values": "as above"}, {"step": "CH2CHCHCH* → CH2CHCHC* + H*", "values": "as above"}, {"step": "CH2CHCHC* → CHCHCHC* + H*", "values": "as above"}, {"step": "CHCHCHC* → CCHCHC* + H*", "values": "as above"}, {"step": "2 H* → H2*, with no saddle by assumption", "times": "3", "values": "as above"}, {"step": "H2* → H2(g)", "times": "3", "values": "as above"}, {"step": "Rh* → Rh(s)", "values": "as above"}]}, "by_thermodynamics": {"about": "Each reactant's most favourable overall reaction by itself or with the film, whatever its rate, among the calculated solids and this network's gases, by rev-vdW-DF2's free energy at 300 °C.", "Rh(CH2CHCHCH2)Cp": {"reaction": "Rh(CH2CHCHCH2)Cp(g) → Rh(s) + 25/4 C(s) + 11/4 CH4(g)", "electronic energy, and free energy at 200, 300 and 400 °C with each gas at 1 bar, in eV": {"rev-vdW-DF2": [-4.74, -5.7, -5.88, -6.05], "r²SCAN+rVV10": [-4.87, -5.83, -6.01, -6.18], "optB88-vdW": [-4.88, -5.84, -6.02, -6.19], "RPBE": [-3.77, -4.73, -4.91, -5.08]}, "agreement": "The functionals agree on the sign at 300 °C, where they differ by up to 1.11 eV, or 19% of its mean size."}, "H2O": "none"}, "decomposition_in_the_gas": {"method": "Single points in Gaussian bases in our DFT code, on PBE0-D3(BJ) structures, for the single steps that a search with the learned potential OrbMol-v2 found likeliest. Saddles have transition-state theory's rates, and bonds that break without one a ceiling, from rejoining at every collision. The rates are for 10 Pa of the vapour in 100 Pa of N2, and are forward ones alone, so less is lost where the products rejoin. Surfaces, chains and routes of several steps aren't counted, and can be far faster. Against 5 measured rates of silanes' and aluminium alkyls' eliminations at high pressure, the rates were off by a mean factor of 18.1 in ωB97M-V, 19.8 in PBE0-D3(BJ) and 86.0 in r²SCAN-D4. As free-energy barriers, in ωB97M-V, 8 differences between them of over 0.2 eV (0.68 on average) were 29% off, and 100% had the right sign. So ωB97M-V missed our pass mark (tenfold, with differences under 50% off and 85% right in sign). No transition metal's rate was checked, nor the slowing at low pressure. These rates aren't in the simulation.", "Rh(CH2CHCHCH2)Cp": {"fastest_at_400_°C": "Rh(CH2CHCHCH2)Cp → RhCp + CH2CHCHCH2", "doubts": ["Some of these results are doubtful; see the notes after them."], "log10 of a ceiling on the calculated channels' forward rate per second at 200, 300 and 400 °C": {"ωB97M-V": [-13.3, -7.4, -3.3], "PBE0-D3(BJ)": [-15.5, -9.2, -4.9], "r²SCAN-D4": [-17.8, -11.2, -6.5], "ωB97M(2)": [-20.0, -13.0, -8.1], "CCSD(T)": [-18.4, -11.7, -6.9]}, "notes_on_the_results": {"doubts": ["The fastest channel, Rh(CH2CHCHCH2)Cp → RhCp + CH2CHCHCH2, needs a change of spin, so its real rate may be lower by many powers of ten.", "ωB97M-V's energy of Rh(CH2CHCHCH2)Cp → RhCp + CH2CHCHCH2 is 47 kJ/mol below CCSD(T)'s 361 (both electronic), so the main value is unsure."]}}, "H2O": {"fastest_at_400_°C": "H2O → OH + H", "log10 of a ceiling on the calculated channels' forward rate per second at 200, 300 and 400 °C": {"ωB97M-V": [-45.4, -36.0, -29.4], "PBE0-D3(BJ)": [-44.1, -35.0, -28.5], "r²SCAN-D4": [-44.1, -34.9, -28.5], "ωB97M(2)": [-45.7, -36.3, -29.6], "CCSD(T)": [-45.7, -36.3, -29.6]}}}}, "simulated_growth": {"about": "Simulated every 25 °C. Growth is the metal's atoms a nm² in the last cycle, and counts from 0.15. It's unlimited, as in chemical vapour deposition, if it's over 30 or if a dose of the precursor by itself still deposits over a quarter as much after 200 to 1,900 s of it, on the shared steps, which lack any traps or routes that this cycle's add. That deposit may then still be changing, by tenfold or more. What one reactant deposits otherwise is named at about that share, and etching is a net loss of the metal. Such rates assume an endless supply of gas. Self-limited growth needn't be saturated, since the cycle may clear the residues that stop a reactant by itself. A window is where growth is self-limited, the metal's share of the deposit is within 9 at.% of the film's, the precursor doesn't go on depositing with its residues, and no foreign solid is named. One is named only if it's favoured at the end of every dose (in unlimited growth, of the precursor's), among the elements and the incomplete set of compounds, nearly all binary, that were calculated. The face also has to hold over one atom a nm² of each of its foreign elements, even if only in whole ligands, so a solid may be favoured within a window too. Of several, the one that gains most for each of its atoms is named, though another may be more stable. Wherever growth passed those tests as self-limited, up to five cycles were also run with the precursor's dose 100 times as long, and likewise with that of any co-reactant with Al or Zn. The precursor's part of a deposit is its metal, and that co-reactant's is all the rest. Unless that part was then under 4.5 atoms a nm², or under 7.5 times the usual growth, whole runs followed with the dose 10 and 100 times as long, and one that swings gives its mean. A rise from one length to the next is steep if each usual dose's length adds over 0.15 atoms a nm², and over a quarter of the usual growth. Growth doesn't count as self-limited where that part passes 45 atoms a nm² (80 for the precursor on a metal, with a co-reactant of Si or B, or with one of Al or Zn where the precursor alone deposits under 0.15) with or after a steep rise, even if it then levels off. Where the hundredfold dose gave under 45, but over 13.5 and over 22.5 times the usual growth, a dose 1,000 times as long was run too, which counts only if its own rise is steep. All those runs start from the clean face, which a longer dose can poison sooner, so a rise can be missed. The amounts are given up to 400 °C, and not for the further runs. All four functionals put every checked deposition from a halide, a carbonyl or RuO4 too far uphill, by about half of its enthalpy's mean size, so a lack of growth, or etching, may be false even where they agree.", "doubt": "As the precursor lands, a ligand already lets go of much of its hold on the metal, so its binding includes that, and its first barriers aren't those of the whole molecule. Whether a search finds such a form is partly chance, and can make similar precursors' binding differ by over 2 eV. The precursor's carbon has no sink in the model's main runs, so any that stays shuts the face, and limits the growth by assumption. A lack of deposition by the precursor alone, or a window's upper end, is therefore no sign that it's stable. In the other limit, if its carbon can also become graphite with no barrier, which may be too easy, the precursor alone first goes on depositing at 450 °C in rev-vdW-DF2. Only bare C atoms and chains become graphite, so any other fragments can jam the face, and delay that by over 100 K. Whether rev-vdW-DF2 has a window rests on which adsorbates are assumed to crowd each other.", "rev-vdW-DF2": {"°C": [100, 150, 200, 250, 300, 350, 400], "Rh in a cycle": [0, 0, 0, 0, 0, 0, 1.9], "Rh from the precursor alone, with no sink for its carbon": [0, 0, 0, 0, 0, 0, 0.0073], "Rh from the precursor alone, if its residues can form solids, and its carbon graphite, with no barrier": [0, 0, 0, 0, 0.0086, 0, 0], "earlier_cycles_that_did_grow_where_the_last_doesn't,_if_ten_or_more": {"350 °C": 14}, "C left in broken ligands by its first dose": [12, 13, 14, 15, 15, 16, 16], "at_350_°C_where_the_cycles_give_no_growth": {"left_on_each_nm2": {"O*": 8.1, "CCHCHCHC*": 4.0}, "most_limiting_step": "CCHCHCHC* → CHCHCHC* + C*, in the dose and purge of H2O. Its barrier on the bare face is 1.68 eV. Made ten times faster both ways, it raises the growth a few cycles later from 0.00013 to 0.0016, the most of 35 tried that pile up no residue. Over the last 20 of 200 more cycles the mean growth is 0.0022 with that haste, and 0.00013 without."}}, "r²SCAN+rVV10": {"outcomes": {"50 to 350 °C": "no growth of Rh, with solid C favoured", "375 °C": "self-limited growth, with solid C favoured", "400 to 650 °C": "self-limited growth"}, "°C": [100, 150, 200, 250, 300, 350, 400], "Rh in a cycle": [0, 0, 0, 0, 0.0092, 0, 2.1], "Rh from the precursor alone, with no sink for its carbon": [0, 0, 0, 0, 0, 0, 0], "Rh from the precursor alone, if its residues can form solids, and its carbon graphite, with no barrier": [0, 0, 0, 0, 0.011, 0, 0], "still_changing_in_the_last_cycle": "325 °C", "C left in broken ligands by its first dose": [15, 15, 15, 16, 17, 17, 18], "at_350_°C_where_the_cycles_give_no_growth": {"left_on_each_nm2": {"O*": 9.1, "CCHCHCHC*": 4.0}, "most_limiting_step": "CCHCHCHC* → CHCHCHC* + C*, in the dose and purge of H2O. Its barrier on the bare face is 1.68 eV. Made ten times faster both ways, it raises the growth a few cycles later from 2.9e-05 to 4.8e-05, the most of 1 tried that pile up no residue. Over the last 20 of 200 more cycles the mean growth is 0.0002 with that haste, and 1.7e-05 without."}}, "optB88-vdW": {"°C": [100, 150, 200, 250, 300, 350, 400], "Rh in a cycle": [0.014, 0, 0, 0.0057, 0, 0.83, 2.1], "Rh from the precursor alone, with no sink for its carbon": [0.015, 0, 0, 0, 0, 0, 0.0091], "Rh from the precursor alone, if its residues can form solids, and its carbon graphite, with no barrier": [0.015, 0, 0, 0, 0.0079, 0, 0], "still_changing_in_the_last_cycle": "100 and 300 °C", "C left in broken ligands by its first dose": [7.2, 12, 13, 14, 14, 14, 14], "at_325_°C_where_the_cycles_give_no_growth": {"left_on_each_nm2": {"O*": 8.2, "CCHCHCHC*": 4.0}, "most_limiting_step": "None was found within a few cycles, but making CCHCHCHC* → CHCHCHC* + C* ten times faster both ways helps later. Over the last 20 of 200 more cycles the mean growth is 0.00077 with that haste, and 2.2e-05 without. No other step was followed so long."}}, "RPBE": {"outcomes": {"50 to 525 °C": "no growth of Rh, with solid C favoured", "550 to 600 °C": "self-limited growth, with solid C favoured", "625 to 650 °C": "self-limited growth"}, "°C": [100, 150, 200, 250, 300, 350, 400], "Rh in a cycle": [0, 0, 0, 0.007, 0.0077, 0, 0.013], "Rh from the precursor alone, with no sink for its carbon": [0, 0, 0, 0, 0, 0, 0], "Rh from the precursor alone, if its residues can form solids, and its carbon graphite, with no barrier": [0, 0, 0, 0.0086, 0, 0.059, 1.7], "still_changing_in_the_last_cycle": "250 to 275 °C", "C left in broken ligands by its first dose": [4.3, 8.5, 9.8, 11, 10, 8.9, 7.5], "at_400_°C_where_the_cycles_give_no_growth": {"left_on_each_nm2": {"C*": 3.9, "C2*": 0.12}, "most_limiting_step": "H2O* + O* → 2 OH*, in the dose and purge of H2O. Its barrier on the bare face is 0.53 eV. Made ten times faster both ways, it raises the growth a few cycles later from 0.013 to 1.2, the most of 27 tried that pile up no residue. Over the last 20 of 200 more cycles the mean growth is 1.2 with that haste, and 0.013 without."}}, "rev-vdW-DF2, if every adsorbate crowds every other": {"50 to 500 °C": "no growth of Rh, with solid C favoured", "525 to 575 °C": "unlimited growth, with solid C favoured", "600 °C": "self-limited growth", "625 °C": "growth; the deposit rises steeply with a longer dose of Rh(CH2CHCHCH2)Cp, to several layers", "650 °C": "unlimited growth, with solid C favoured"}}, "one_simulated_cycle": {"about": "Cycle 3 of rev-vdW-DF2's simulation at 400 °C, on each nm². Only the largest amounts are given.", "doses": [{"dose": "Rh(CH2CHCHCH2)Cp", "gases_given_off_less_taken_up": {"H2(g)": 4.5, "CO(g)": 2.8, "H2O(g)": 2.0, "Rh(CH2CHCHCH2)Cp(g)": -1.9, "CO2(g)": 0.71, "CpH(g)": 0.034, "CH2CHCHCH2(g)": 0.031}, "left_after_its_purge": {"CCHCHCHC*": 1.9, "O*": 1.8, "CCHCHC*": 1.0, "C*": 0.091}}, {"dose": "H2O", "gases_given_off_less_taken_up": {"H2(g)": 37, "H2O(g)": -33, "CO2(g)": 13, "CO(g)": 0.14, "O2(g)": 0.035}, "left_after_its_purge": {"O*": 8.0}}]}, "simulated_window_up_to_400_°C": {"rev-vdW-DF2": "375 to 400 °C", "r²SCAN+rVV10": "400 °C", "optB88-vdW": "375 to 400 °C", "RPBE": "none", "agreement": "The functionals disagree on whether there is one.", "rev-vdW-DF2, if every adsorbate crowds every other": "none", "what the precursor's own deposition leaves of each window if its carbon can also become graphite with no barrier": {"rev-vdW-DF2": "375 to 400 °C", "r²SCAN+rVV10": "400 °C", "optB88-vdW": "375 to 400 °C"}, "caveat": "Within rev-vdW-DF2's window, a long dose of the precursor by itself favours solid C. It might go on decomposing on that solid, which the model can't show, so a real window may end far lower.", "solids_within_a_cycle": "At 400 °C rev-vdW-DF2 favours solid C after Rh(CH2CHCHCH2)Cp, by 1.00 eV an atom. The model keeps such atoms on top, for another dose to remove, so a real film may be less pure, or that solid.", "self-limited growth, without the window's other conditions": {"rev-vdW-DF2": "375 to 400 °C", "r²SCAN+rVV10": "375 to 400 °C", "optB88-vdW": "350 to 400 °C", "RPBE": "none"}}}